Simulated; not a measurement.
{"formula": "AgMn2InTe4", "space_group": "I-42m", "property": "orbital make-up of the electronic states", "method": {"name": "r²SCAN+rVV10, with Löwdin's projections of the states", "program": "our DFT code", "known_error": "In our tests on 61 crystals, our DFT code and VASP agreed within 0.05 eV on a centre and 1 point on a share nine times in ten, but another choice of orbitals often changes a share by 10 to 60% of itself, and typically moves a centre by 0.1 eV, or by 0.3 for an early metal's d and 0.7 for a metal's p."}, "notes": ["Our DFT code projects the states on free atoms' orbitals, made orthogonal by Löwdin's method, and our own script averages over energy, so counts and shares are approximate.", "A shell's centre is the mean energy of the middle 80% of its filled states, over all its element's atoms, and its marks are the means around their 10% and 90% points. Its count includes its share of the bonds, so a formally empty shell has one too.", "Energies are from the valence-band top, and states are counted down to −12 eV, or −17 for In 5s, In 5p, Te 5s and Te 5p. A shell may have gaps between its marks, so its centre is a mean and needn't be a level. Weight in a distant band can pull a mark far out, and the centre too.", "The shares of the highest filled and the lowest empty state are means over any states that are degenerate with them. Those within 0.3 eV can differ, since a flatter band nearby can outweigh that state.", "The rest of the states lies in shells that aren't named, such as most elements' outer s, or in no orbital, as between the atoms. Most metals' empty p shells aren't projected on, so their neighbours' counts and shares take in part of that weight.", "These states are calculated without spin–orbit coupling, which would split In 5p and Te 5p.", "The remaining notes are on the crystal's structure and ground state.", "Without a U, the gap in r²SCAN+rVV10 of a compound with moments on an open d shell can be several times too narrow.", "With spin–orbit coupling a gap in r²SCAN+rVV10 is usually too narrow, so it needn't be nearer the real one than the gap without.", "r²SCAN+rVV10 can choose the wrong magnetic order, or give one to a crystal that really has none."], "values": {"filled_shells": {"Ag 4d": {"electrons_per_atom": 9.9, "centre_eV": -3.43, "lower_mark_eV": -4.0, "upper_mark_eV": -1.6}, "Mn 3d": {"electrons_per_atom": 5.4, "centre_eV": -2.85, "lower_mark_eV": -3.7, "upper_mark_eV": -1.0}, "In 5s": {"electrons_per_atom": 1.1, "centre_eV": -5.97, "lower_mark_eV": -11.2, "upper_mark_eV": -3.5}, "In 5p": {"electrons_per_atom": 1.7, "centre_eV": null, "lower_mark_eV": null, "upper_mark_eV": -1.2}, "Te 5s": {"electrons_per_atom": 1.8, "centre_eV": -10.76, "lower_mark_eV": -11.3, "upper_mark_eV": -8.5}, "Te 5p": {"electrons_per_atom": 4.7, "centre_eV": -2.21, "lower_mark_eV": -4.2, "upper_mark_eV": -0.4}}, "shares_within_0.3_eV_of_the_valence_band_top_percent": {"Te 5p": 69, "Mn 3d": 17, "Ag 4d": 9, "In 5p": 1, "Te 5s": 1, "the rest": 3}, "shares_within_0.3_eV_of_the_conduction_band_bottom_percent": {"Mn 3d": 43, "Te 5p": 23, "In 5s": 21, "Te 5s": 2, "In 5p": 1, "Ag 4d": 1, "the rest": 10}, "shares_of_the_highest_filled_state_percent": {"Te 5p": 63, "Mn 3d": 27, "Ag 4d": 7, "In 5p": 1, "the rest": 2}, "shares_of_the_lowest_empty_state_percent": {"Mn 3d": 42, "Te 5p": 24, "In 5s": 22, "Ag 4d": 1, "the rest": 11}}, "structure": {"cell": {"a": 6.384, "c": 12.572}, "sites": [["Ag", "2a", 0, 0, 0], ["Mn", "4d", 0, 0.5, 0.25], ["In", "2b", 0, 0, 0.5], ["Te", "8i", 0.2485, 0.2485, 0.1302]], "relaxed_in": "r²SCAN+rVV10", "starting_structure": "a calculated one from the Materials Project"}, "ground_state": {"method": "r²SCAN+rVV10", "program": "our DFT code", "energy_above_hull_meV_per_atom": 14, "magnetic_order": "antiferromagnetic"}, "notes_on_the_results": {"notes": ["Part of In 5p lies far down, among the s bands, which pull its lower mark down to −10.7 eV, and can pull its centre too, which comes out at −4.41 eV, so neither is given as a value."]}, "run_times": {"this_property": ["Our DFT code, r²SCAN+rVV10 single point with density of states (8 atoms, 5×5×5 k-mesh, 10×10×10 k-mesh for the density of states, spin-polarised): 81 s on 16 vCPUs (AMD EPYC)."]}}